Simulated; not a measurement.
{"formula": "C4H14Cl4N2Pd", "space_group": "P2_1/c", "property": "band gap", "method": {"name": "HSE06, without phonons or spin–orbit coupling, but for the values that name the coupling", "program": "dft", "known_error": ""}, "notes": ["If this gap lies between the filled and the empty d levels of Pd, excitations within that shell can absorb light far below it.", "HSE06's band edges were sought on its k-mesh, at points where the ground state's bands lie at or near their edges, and where its own levels pointed to a narrower gap. So a place that symmetry doesn't fix is usually taken from those bands, and is only rough.", "Coordinates of k are in the reciprocal axes of the conventional cell."], "structure": {"cell": {"a": 9.014, "b": 7.552, "c": 7.683, "beta": 104.04}, "sites": [["N", "4e", 0.2204, 0.0418, 0.5648], ["H", "4e", 0.1498, 0.0506, 0.6515], ["H", "4e", 0.1599, 0.5174, 0.948], ["H", "4e", 0.2445, 0.1715, 0.5374], ["H", "4e", 0.3178, 0.6919, 0.1793], ["H", "4e", 0.3978, 0.6447, 0.894], ["H", "4e", 0.4177, 0.0019, 0.7705], ["H", "4e", 0.4495, 0.1825, 0.4185], ["Pd", "2a", 0, 0, 0], ["C", "4e", 0.3598, 0.5641, 0.1465], ["C", "4e", 0.4629, 0.586, 0.0194], ["Cl", "4e", 0.0335, 0.7064, 0.7316], ["Cl", "4e", 0.2643, 0.0395, 0.0544]], "relaxed_in": "r²SCAN+rVV10", "starting_structure": "a measured one from the Crystallography Open Database"}, "values": {"band_gap_eV": 2.89, "gap_type": "indirect", "valence_top_at": "near k = (0.5, 0.04, −0.3)", "conduction_bottom_at": "zone-boundary point k = (0, 0, 0.5)", "least_direct_gap_eV": 2.93, "least_direct_gap_at": "near k = (0, 0.18, 0.26)", "band_gap_with_spin_orbit_eV": 2.86}, "ground_state": {"method": "r²SCAN+rVV10", "program": "dft", "energy_above_hull_meV_per_atom": 45, "band_gap_eV": 1.62, "magnetic_order": "none"}, "notes_on_the_results": {"notes": ["The gap with spin–orbit coupling is HSE06's, less the 0.03 eV that the coupling takes from the gap in r²SCAN on this structure."]}, "run_times": {"this_property": ["HSE06 single point with band energies (50 atoms, 3×3×3 k-mesh, bands at 10 k-points): 32 s on 32 vCPUs (Intel Xeon).", "r²SCAN single point, 2 runs (50 atoms): 5 s (3×3×3 k-mesh) and 11 s (80 k-points) on 16 vCPUs (AMD EPYC).", "r²SCAN single point with band energies, 3 runs (50 atoms, 3×3×3 k-mesh): from 10 s (bands at 30 k-points) to 24 s (bands at 74 k-points) on 16 vCPUs (AMD EPYC), summing to 51 s.", "r²SCAN+SOC single point with band energies (50 atoms, 3×3×3 k-mesh, with a search for the band edges over many further k-points): 21 s on 16 vCPUs (Intel Xeon).", "Together these used 41 vCPU-minutes.", "Of these, the runs added for a study of the band edges with spin–orbit coupling (methods run: r²SCAN, r²SCAN+SOC) used 23 vCPU-minutes.", "A calculation may also rest on runs that weren't added for it."]}}